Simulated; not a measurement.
{"material": "amorphous Si₇₁P₁₈Y₁₁ oxide", "nominal_atomic_percent": {"O": 67.05, "P": 5.93, "Si": 23.39, "Y": 3.62}, "how_its_cells_were_made": "The learned potential PET-MAD-S 1.6 cooled 6 melts of about 101 atoms (starting temperature 4100 to 4400 K) at 90 to 98 K/ps, with its pressure corrected to DFT's, to 45% of their starting temperature, and then to 300 K in a few ps. VASP, in r²SCAN+rVV10 without spin, then relaxed each glass's atoms and volume at 0 K. Springs kept the hot anions from pairing. So fast a quench leaves more disorder than a real glass has, and the composition may really crystallise or unmix.", "cell": "Number 5 of 6. One cell's values scatter about the glass's.", "atoms_in_the_cell": {"O": 66, "P": 6, "Si": 24, "Y": 2}, "structure": {"method": "A learned potential's quench, last relaxed in r²SCAN+rVV10 by our DFT code.", "cubic_cell_side_angstrom": 11.206, "positions_angstrom": {"O": [[7.93, 3.89, 6.36], [3.54, 4.48, 0.54], [3.96, 9.76, 9.75], [6.3, 8.71, 0.37], [5.71, 6.96, 8.26], [6.6, 2.7, 0.59], [9.76, 10.43, 0.87], [1.98, 8.66, 11.14], [2.23, 2.65, 10.81], [0.29, 2.98, 7.15], [0.68, 4.92, 8.91], [8.15, 0.04, 4.25], [7.75, 5.74, 9.33], [3.49, 8.1, 7.7], [6.23, 7.14, 2.43], [0.77, 8.43, 6.59], [5.21, 2.66, 7.5], [4.09, 1.08, 5.4], [8.71, 4.1, 11.09], [7.92, 2.65, 4.04], [0.25, 7.89, 1.52], [8.72, 1.42, 10.88], [11.08, 7.98, 4.29], [3.97, 9.77, 1.16], [0.0, 1.38, 0.18], [3.74, 5.53, 7.19], [9.14, 5.51, 4.76], [9.53, 8.09, 6.34], [8.03, 6.65, 0.56], [5.96, 0.19, 0.85], [3.6, 9.86, 4.9], [1.37, 6.27, 11.21], [7.73, 6.24, 6.75], [10.24, 1.46, 4.72], [4.09, 2.12, 1.21], [1.24, 5.32, 6.36], [5.94, 9.56, 2.8], [8.0, 8.2, 8.47], [0.68, 7.54, 9.01], [5.55, 3.09, 5.19], [9.37, 1.42, 2.21], [10.3, 9.56, 8.33], [1.77, 9.9, 8.43], [2.88, 2.2, 7.27], [1.99, 3.22, 2.11], [7.34, 1.45, 6.29], [2.21, 0.06, 11.02], [5.97, 7.97, 4.67], [3.23, 3.76, 5.43], [10.48, 10.13, 5.53], [5.9, 10.58, 5.54], [7.22, 2.81, 9.25], [5.03, 1.6, 9.99], [3.06, 6.4, 4.81], [10.12, 6.21, 10.39], [5.06, 4.21, 9.61], [8.2, 8.51, 3.35], [8.1, 10.26, 6.85], [3.59, 6.32, 9.68], [2.71, 7.29, 1.91], [4.1, 10.62, 7.25], [5.5, 6.12, 0.19], [0.5, 10.82, 3.49], [1.06, 1.25, 8.89], [9.92, 5.12, 7.19], [1.06, 0.66, 6.16]], "P": [[10.8, 8.61, 5.59], [2.88, 3.12, 0.97], [4.38, 10.84, 5.72], [8.74, 5.2, 6.12], [1.57, 7.51, 0.94], [6.73, 8.29, 3.43]], "Si": [[8.67, 5.65, 10.66], [8.95, 9.1, 7.53], [0.25, 4.57, 7.37], [4.4, 5.25, 10.61], [7.29, 6.77, 8.2], [3.36, 9.59, 8.26], [5.59, 9.89, 1.23], [9.79, 0.8, 0.74], [6.53, 7.15, 0.81], [2.8, 5.24, 5.87], [8.94, 1.44, 3.75], [3.01, 9.9, 11.07], [5.4, 1.64, 0.37], [0.42, 6.2, 9.86], [1.32, 1.32, 10.48], [7.86, 2.76, 10.74], [7.42, 11.17, 5.71], [0.12, 0.26, 4.89], [5.6, 2.8, 9.02], [1.36, 1.77, 7.35], [0.56, 8.88, 8.17], [4.13, 6.7, 8.19], [7.09, 2.82, 5.44], [4.18, 2.63, 6.18]], "Y": [[10.27, 9.33, 2.61], [3.78, 7.95, 3.77]]}}, "density": {"method": "The volume that VASP's r²SCAN+rVV10 gave after the learned potential's quench.", "known_error": "It was 4% from the measured density (root mean square) in 45 oxide glasses and dense films.", "g_per_cm3": 2.47}, "thermal_conductivity": {"method": "Calculated by the harmonic theory of Allen and Feldman, in r²SCAN+rVV10 without spin, by our plane-wave PAW DFT code. That relaxed the cell's atoms again at its volume, to 0.003 eV/Å, and found its force constants by perturbation theory, at 500 eV and Γ. They were interpolated to 4×4×4 wavevectors, with the long-ranged forces of the Born charges. A mode's diffusivity sums its couplings to the others by the heat flux, and we gave that sum's delta function a Gaussian's standard deviation of 1.5 meV, which is four spacings of the lower half of the modes. The modes have Bose–Einstein statistics, and the structure is frozen at every temperature. Anharmonicity, the long free paths of sound waves, any electrons' heat and a film's interfaces are left out.", "known_error": "It usually reads low, and it failed its check on films. For about 55 bulk oxide glasses at room temperature, it gave a median 0.8 of the measured value, and 0.65 to 1.1 for eight in ten. About a quarter of those were measured as diffusivities, which we multiplied by our own heat capacities. For 19 oxide and nitride films the median was 0.8 too, but that range was 0.5 to 1.6, and it predicted the changes between one laboratory's films no better than assuming none. In–Zn and In–Ga–Zn oxides read 0.45 to 0.75, and no oxide of Hf or Zr could be checked. Other temperatures are nearly unchecked, and the cold values can be much lower still, as Si₃N₄'s was at 100 K.", "at_300_k_w_per_m_k": 0.768, "along_x_y_and_z_at_300_k_w_per_m_k": [0.935, 0.867, 0.502], "by_temperature_w_per_m_k": {"100 K": 0.397, "150 K": 0.536, "200 K": 0.636, "250 K": 0.71, "300 K": 0.768, "400 K": 0.85, "500 K": 0.904, "600 K": 0.94}}, "dielectric_response": {"method": "Perturbation theory in r²SCAN+rVV10 by our DFT code, on a shifted 2×2×2 mesh, with the ions' part from the harmonic modes at Γ. One soft mode can dominate that part in a cell.", "known_error": "These weren't themselves checked against measurements. In 356 oxide cells both constants were a median 2% above those of a method in VASP, whose static constant erred by about 25% against measured oxides. That one was 1.6 to 1.8 times too high for five of nine films with much La or Zr, and only 0.4 to 0.6 of the four highest measured constants, those of Nb₂O₅, SrTa₂O₆, LaLuO₃ and a bismuth borate.", "electronic_dielectric_constant": 2.27, "static_dielectric_constant": 4.41, "mean_born_charges_e": {"O": -1.61, "P": 3.44, "Si": 3.27, "Y": 3.54}}, "run_times": ["r²SCAN+rVV10 relaxation, perturbation theory with a field and Allen–Feldman sums in our DFT code (98 atoms): 420 s on 16 vCPUs (AMD EPYC)."]}